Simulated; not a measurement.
{"material": "amorphous Ge₂₂Se₄₀Te₃₈", "family": "selector and phase-change alloys", "design": {"base": "Ge", "second": "Se", "second_percent": 40, "third": "Te", "third_percent": 38, "fourth": null, "fourth_percent": 0}, "nominal_atomic_percent": {"Ge": 22.0, "Se": 40.0, "Te": 38.0}, "method": "One cell of this glass, which learned potentials quenched from the melt and DFT then relaxed. One cell's values scatter about the glass's. The melts were cooled under a load, which was chosen to bring six trial glasses near their measured densities. So fast a quench leaves more disorder than a real glass has, and the composition may really crystallise or unmix. VASP then calculated the cells in r²SCAN+rVV10 at one k-point, without spin. A cell counts as relaxed if no force is over 0.15 eV/Å. A learned potential proposes how the ions follow a strain or a field, and directions in which it slides are pinned. That can leave one cell's modulus a fifth too high. The moduli are Voigt's averages, an upper bound. Neighbours are counted within 0.4 Å of the sum of their covalent radii but not across four-membered rings, and their means are over the atoms. The mean bond length averages each kind of bond's median. The formation energy is from the elements' crystals and molecules, whose runs had their own cutoff and k-meshes, with no correction. The electrons' responses are plain r²SCAN's. The spectrum is of independent electrons on a finer mesh, with the empty bands raised by HSE06's shift. Tauc's line is fitted where α is 100,000 to 400,000 per cm. The index is at 1550 nm, from that spectrum alone. The index leaves out the defects' absorption, below the Tauc gap or under 0.25 eV in r²SCAN. A nearly gapless cell's index can be a fifth from the others'.", "check_against_measurements": {"summary": "Against measurements on chalcogenide films and glasses, this method's mean error, and its root-mean-square error in a change, were: density 3% low and 4% (32 cases, and 1 with no value); Young's modulus 14% low and 20% (32 cases); index 7% high and 11% (18 cases); dielectric constant κ 4% high and 24% (8 cases, and 2 with no value); Tauc gap 22% low and 29% (27 cases). Over amorphous materials of all sorts, they were 1% high and 2% for 50 bond lengths, and 1% high and 13% for 53 coordination numbers. Between like materials the Tauc gap did no better than predicting no change. There were too few cases to judge dielectric constant κ. No formation energy or thermal conductivity was compared.", "properties": {"density": {"bar": "met", "least_change_taken_as_resolved": "10%"}, "Young's modulus": {"bar": "missed, with an error in a change of 20%, against a bar of 13% and 44% for predicting no change", "least_change_taken_as_resolved": "22%"}, "refractive index": {"bar": "missed, with an error in a change of 11%, against a bar of 3.5% and 22% for predicting no change", "least_change_taken_as_resolved": "13%"}, "mean bond length": {"bar": "missed, with an error in a change of 2.7% among films, against a bar of 2% and 22% for predicting no change", "least_change_taken_as_resolved": "4%"}, "mean coordination number": {"bar": "missed, with an error in a change of 13% (15% among films), against a bar of 10% and 69% for predicting no change", "least_change_taken_as_resolved": "17%"}}, "failed": {"Tauc gap, between like materials": "an error in a change of 29%, against a bar of 9% and 24% for predicting no change"}}, "atoms_in_the_cell": {"Ge": 22, "Se": 40, "Te": 38}, "density_g_per_cm3": 4.803, "youngs_modulus_gpa": 17.037, "mean_coordination": 2.52, "mean_bond_length_angstrom": 2.527, "formation_energy_ev_per_atom": -0.065, "static_dielectric_constant": 14.208, "refractive_index": 3.204, "tauc_gap_ev": 0.843, "bulk_modulus_gpa": 13.019, "shear_modulus_gpa": 6.645, "electronic_dielectric_constant": 9.508, "hse06_gap_between_levels_at_gamma_ev": 1.056, "failures": [], "structure_from_the_learned_potential": {"cubic_cell_side_angstrom": 14.888, "positions_angstrom": {"Ge": [[9.01, 7.309, 7.724], [1.906, 9.38, 1.882], [4.763, 9.693, 12.223], [0.054, 4.576, 6.009], [8.163, 10.713, 11.706], [10.137, 12.054, 14.123], [9.84, 4.53, 14.387], [0.528, 12.074, 8.08], [6.452, 8.732, 3.432], [5.466, 0.721, 10.364], [2.383, 2.764, 5.083], [9.352, 7.035, 11.54], [11.73, 11.179, 4.002], [1.166, 0.692, 14.674], [11.997, 5.157, 8.141], [0.466, 6.509, 9.007], [2.307, 9.492, 9.546], [2.165, 12.381, 1.136], [5.18, 8.151, 0.115], [13.257, 9.074, 2.337], [13.299, 6.062, 0.11], [8.33, 11.771, 2.298]], "Se": [[12.629, 12.415, 5.843], [14.675, 12.412, 10.314], [3.851, 7.762, 9.017], [3.378, 7.556, 1.584], [6.959, 7.369, 1.499], [7.664, 7.241, 9.645], [2.553, 10.39, 11.722], [4.688, 3.296, 5.289], [0.62, 14.331, 7.268], [0.438, 14.005, 1.46], [11.229, 13.852, 0.236], [8.424, 8.81, 13.018], [4.329, 2.612, 9.471], [14.875, 8.782, 9.62], [9.594, 12.204, 4.264], [6.154, 11.034, 2.936], [0.729, 6.741, 6.674], [8.152, 12.71, 13.033], [1.048, 4.331, 3.844], [2.618, 0.567, 4.157], [8.686, 8.429, 4.196], [11.372, 7.423, 8.181], [6.092, 10.758, 10.549], [13.15, 11.431, 2.11], [0.774, 5.922, 14.632], [9.537, 10.376, 0.86], [5.248, 10.443, 14.452], [11.873, 8.811, 4.266], [12.57, 8.335, 0.204], [3.864, 13.926, 9.805], [2.684, 11.1, 7.857], [2.644, 11.232, 3.182], [13.794, 4.856, 9.627], [7.654, 13.887, 1.412], [12.567, 4.32, 5.972], [0.353, 8.06, 3.09], [2.801, 2.34, 0.481], [1.244, 2.87, 7.173], [1.136, 10.533, 14.866], [10.356, 3.801, 9.211]], "Te": [[9.7, 1.908, 14.563], [11.96, 5.189, 12.972], [7.796, 14.778, 9.365], [6.732, 13.349, 7.204], [8.758, 9.634, 6.448], [11.9, 0.012, 8.691], [8.667, 2.477, 3.05], [13.776, 1.835, 14.165], [3.628, 2.869, 13.032], [7.79, 5.453, 13.179], [13.677, 10.4, 7.146], [10.198, 11.035, 10.09], [13.719, 1.465, 4.085], [6.006, 4.575, 9.563], [9.991, 0.618, 6.856], [0.048, 0.035, 10.72], [8.175, 5.619, 5.889], [11.816, 11.086, 12.307], [0.496, 14.061, 4.687], [5.557, 8.873, 7.358], [7.383, 0.101, 3.728], [11.287, 0.386, 4.275], [5.262, 4.854, 3.327], [0.81, 4.436, 12.541], [4.182, 14.308, 7.29], [11.735, 2.112, 10.642], [4.419, 8.074, 4.92], [6.019, 1.14, 12.872], [4.138, 13.577, 14.877], [12.865, 14.355, 12.975], [10.038, 5.525, 1.935], [2.209, 14.027, 12.859], [7.505, 3.514, 7.496], [6.52, 3.261, 1.476], [9.074, 1.794, 11.877], [2.387, 5.742, 10.583], [4.851, 7.107, 12.646], [12.669, 4.857, 2.338]]}}, "structure_relaxed_by_dft": {"cubic_cell_side_angstrom": 14.919, "positions_angstrom": {"Ge": [[9.075, 7.238, 7.785], [1.913, 9.402, 1.857], [4.845, 9.845, 12.352], [0.097, 4.669, 6.1], [8.238, 10.867, 11.797], [10.137, 12.113, 14.38], [9.934, 4.466, 14.365], [0.63, 12.083, 7.924], [6.498, 8.649, 3.502], [5.37, 0.589, 10.26], [2.403, 2.792, 5.162], [9.46, 7.129, 11.565], [11.679, 11.275, 3.956], [1.101, 0.663, 14.546], [12.125, 5.284, 8.236], [0.534, 6.582, 9.146], [2.355, 9.503, 9.673], [2.101, 12.394, 1.022], [5.284, 8.21, 0.188], [13.275, 9.094, 2.394], [13.342, 6.114, 0.166], [8.263, 11.781, 2.39]], "Se": [[12.664, 12.498, 5.803], [14.386, 12.131, 10.013], [3.937, 7.782, 9.15], [3.456, 7.604, 1.64], [7.043, 7.33, 1.542], [7.72, 7.151, 9.708], [2.641, 10.527, 11.79], [4.729, 3.268, 5.359], [0.751, 14.399, 7.292], [0.44, 14.08, 1.386], [11.239, 13.877, 0.528], [8.476, 8.915, 13.032], [4.293, 2.472, 9.279], [0.054, 8.789, 9.88], [9.571, 12.321, 4.319], [6.14, 10.952, 3.095], [0.84, 6.808, 6.812], [8.199, 12.808, 13.238], [1.131, 4.445, 3.947], [2.569, 0.596, 4.182], [8.745, 8.401, 4.262], [11.441, 7.538, 8.202], [6.14, 10.944, 10.672], [13.17, 11.445, 2.089], [0.784, 6.168, 14.716], [9.5, 10.362, 0.992], [5.242, 10.525, 14.629], [11.947, 8.927, 4.375], [12.376, 8.28, 0.364], [3.758, 13.862, 9.619], [2.756, 10.996, 7.88], [2.622, 11.298, 3.099], [13.899, 4.921, 9.737], [7.41, 13.827, 1.496], [12.647, 4.426, 6.059], [0.364, 8.002, 3.008], [2.74, 2.261, 0.401], [1.232, 2.92, 7.244], [1.018, 10.499, 14.893], [10.398, 4.039, 9.312]], "Te": [[9.722, 1.841, 14.24], [12.065, 5.238, 13.026], [7.78, 14.748, 9.408], [6.839, 13.043, 7.355], [8.738, 9.559, 6.531], [12.289, 0.444, 8.461], [8.549, 2.34, 3.039], [13.801, 1.795, 13.82], [3.56, 2.939, 13.022], [7.912, 5.583, 13.268], [14.335, 10.595, 6.242], [10.304, 11.391, 10.278], [13.74, 1.528, 4.014], [5.933, 4.426, 9.531], [10.085, 1.01, 6.682], [14.539, 14.605, 10.684], [8.199, 5.565, 5.948], [11.807, 11.039, 12.561], [0.454, 14.126, 4.736], [5.572, 8.822, 7.363], [7.217, 0.019, 3.807], [11.307, 0.433, 4.243], [5.271, 4.815, 3.406], [0.876, 4.555, 12.705], [4.376, 14.167, 7.136], [11.535, 2.105, 10.57], [4.387, 8.017, 4.939], [5.862, 1.103, 12.8], [4.073, 13.54, 14.675], [12.752, 14.166, 13.14], [10.131, 5.273, 1.957], [2.124, 14.027, 12.723], [7.582, 3.414, 7.525], [6.45, 3.205, 1.479], [8.666, 1.987, 11.719], [2.448, 5.718, 10.684], [4.978, 7.249, 12.728], [12.798, 4.731, 2.314]]}}, "run_times": ["melt and quench on a learned NEP in LAMMPS, and an anneal on PET-MAD-S 1.6, 6 runs (100 atoms): 966 to 1,017 s each on 4 vCPUs (AMD EPYC).", "r²SCAN+rVV10 relaxation in VASP, 6 runs (100 atoms): 871 to 1,940 s each on 16 vCPUs (AMD EPYC, Intel Xeon).", "r²SCAN response to a field in VASP, 3 runs (100 atoms): 2,107 to 3,896 s each on 16 vCPUs (AMD EPYC).", "r²SCAN+rVV10 force constants in VASP, 3 runs (100 atoms): 523 to 1,070 s each on 16 vCPUs (AMD EPYC).", "r²SCAN+rVV10 elastic constants in VASP, 6 runs (100 atoms): 770 to 1,974 s each on 16 vCPUs (AMD EPYC, Intel Xeon).", "HSE06 levels in VASP, 4 runs (100 atoms): 160 to 457 s each on 16 vCPUs (AMD EPYC, Intel Xeon).", "r²SCAN optical spectrum in VASP, 4 runs (100 atoms): 607 to 974 s each on 16 vCPUs (AMD EPYC, Intel Xeon).", "r²SCAN response to a field in VASP, with no result: 5,461 s on 16 vCPUs (AMD EPYC)."]}